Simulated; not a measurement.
{"formula": "HfMo2", "space_group": "Fd-3m", "property": "relaxed structure and ground state", "method": {"name": "PBE0", "program": "dft", "in_general": "The crystal is relaxed with density functional theory in a plane-wave PAW code, using PBE0, a hybrid functional with a quarter of exact exchange, with spin. DFT starts from a learned potential's guess (PET-MAD or PET-OMat) where that lies near the starting structure, and from the starting structure too where the guess goes far. A few collinear magnetic orders are tried wherever a moment survives, and the relaxation keeps the starting symmetry unless such an order lowers it. All this is at 0 K, for perfectly ordered crystals, without zero-point energy, spin–orbit coupling, a Hubbard U or long-range dispersion forces. Here r²SCAN relaxes each crystal first and searches its magnetic orders. PBE0 then relaxes it again on a coarser k-mesh, and its energy is corrected to the usual mesh by the change that r²SCAN shows between the two. In HSE06, where we tested it, that leaves an error of about 2 meV per atom in an insulator, and up to 20 in a metal. Where both functionals give a crystal no moments and a gap of over 0.15 eV, and r²SCAN shows that the coarser mesh displaces its structure, that is corrected in the same way."}, "notes": ["PBE0 began from r²SCAN's result, and ran on a coarser k-mesh. Its energy is corrected to the usual mesh by the change that r²SCAN shows between the two, which in a metal leaves it uncertain by 5 to 20 meV per atom."], "values": {"volume_Å3_per_atom": 17.8, "density_g_per_cm3": 11.52, "formation_energy_eV_per_atom": -0.155, "band_gap_eV": 0.0, "magnetic_order": "ferromagnetic", "net_spin_moment_μB_per_formula_unit": 0.14, "largest_atomic_spin_moment_μB": 0.05}, "structure": {"origin_choice": 2, "cell": {"a": 7.531}, "sites": [["Hf", "8a", 0.125, 0.125, 0.125], ["Mo", "16d", 0.5, 0.5, 0.5]], "relaxed_in": "PBE0", "starting_structure": "a measured one from the Crystallography Open Database", "before_relaxation": {"space_group": "Fd-3m", "origin_choice": 2, "cell": {"a": 7.545}, "sites": [["Hf", "8a", 0.125, 0.125, 0.125], ["Mo", "16d", 0.5, 0.5, 0.5]]}}, "measured": ["Measured at an unlisted temperature: a = 7.545 Å (Rapp, Journal of the Less-Common Metals 21, 27, 1970; COD 1522747). The relaxed volume is 0.6% smaller."], "notes_on_the_results": {"notes": ["Relaxed HfMo₂: space group Fd-3m, 6 atoms in the primitive cell, 17.80 Å³ per atom, 11.52 g/cm³", "Neighbours: Hf has 12 Mo at 3.12 Å and 4 Hf at 3.26 Å. Mo has 6 Mo at 2.66 Å and 6 Hf at 3.12 Å [icosahedron].", "Formation energy: −0.155 eV per atom, from hcp Hf (space group P6_3/mmc) and bcc Mo (space group Im-3m).", "Magnetism: ferromagnetic, with a net moment of 0.14 μB per formula unit (μ₀M = 0.031 T). The moments within atomic spheres, whose radii are about 0.4 of each atom's shortest bond and so grow with it, are Mo 0.05 μB. r²SCAN gives smaller moments or none. These came from a start with parallel high spins in PBE0, which ended 3 meV per atom below its run from r²SCAN's state, before any atom moved. Opposed spins of that size weren't tried, so they may lie lower.", "r²SCAN had relaxed the crystal to 17.94 Å³ per atom.", "Band gap (PBE0): none, so it is a metal."]}, "run_times": {"this_calculation": ["r²SCAN single point, 11 runs (6 atoms): from 4 s (7×7×7 k-mesh, light settings) to 9 s (1,024 k-points, spin-polarised) on 4 vCPUs, summing to 65 s.", "r²SCAN relaxation (6 atoms, 7×7×7 k-mesh, 4 steps): 9 s on 4 vCPUs (Intel Xeon Platinum 8488C).", "PBE0 single point, 3 runs (6 atoms, 5×5×5 k-mesh): from 24 s to 54 s (spin-polarised) on 16 vCPUs (Intel Xeon), summing to 2.2 min.", "PBE0 relaxation, 2 runs (6 atoms, 5×5×5 k-mesh, 4 steps): 92 s and 7.0 min (spin-polarised) on 16 vCPUs.", "Together these used 2.9 vCPU-hours."]}}